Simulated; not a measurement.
{"formula": "EuSe2", "space_group": "I4/mcm", "property": "an insulator's band gap by Slater's half-occupation idea, a semilocal stand-in for GW", "method": {"name": "the DFT-1/2 method, starting from the crystal as relaxed in r²SCAN+rVV10", "program": "VASP 6.6.1; Quantum ESPRESSO 7.5 for the free atoms' tabulated potentials", "run_in": "PBEsol-1/2", "in_general": "Ferreira, Marques and Teles's method (2008) adds to PBEsol the change in an atom's potential on losing half an electron, cut off to give the widest gap. It is self-consistent, without spin–orbit coupling. Against Tran and Blaha's measured gaps (2017), ours average 0.3 eV too wide for 32 semiconductors (at worst 1.0), and too narrow for five wide-gap oxides (0.5), seven wide-gap halides (1.0), and copper(I) oxide and halides (0.9). Quantum ESPRESSO's atomic code gives that change in the potential, and VASP the levels. Our own scripts trim the change, add it to the PAW data, choose the shells and radii, and find the band edges.", "caveats": ["The method is poor for magnets. In our tests the gaps of Fe₂O₃, MnO and NiO lay 0.6, 1.6 and 3.3 eV under the measured ones, Cr₂O₃'s wasn't widened, and CoO's and EuO's stayed closed. Both spins have the same correction here, but Doumont, Tran and Blaha (2019) did little better on the first five with one that depends on the spin. It can also err the other way: ferromagnetic GdN got a least direct gap of 1.9 eV, for a measured optical gap of 0.9 (Trodahl et al., 2007).", "The ground state's runs didn't search the filling of the open d or f shell, so a state of lower energy, perhaps with a gap, may have been missed.", "Its base functional and its rule for d shells were kept here partly because the alternatives overshot measured gaps further, and this crystal may have been among those compared."]}, "notes": ["The method is poor for magnets. In our tests the gaps of Fe₂O₃, MnO and NiO lay 0.6, 1.6 and 3.3 eV under the measured ones, Cr₂O₃'s wasn't widened, and CoO's and EuO's stayed closed. Both spins have the same correction here, but Doumont, Tran and Blaha (2019) did little better on the first five with one that depends on the spin. It can also err the other way: ferromagnetic GdN got a least direct gap of 1.9 eV, for a measured optical gap of 0.9 (Trodahl et al., 2007)."], "structure": {"cell": {"a": 6.342, "c": 7.621}, "sites": [["Eu", "4a", 0, 0, 0.25], ["Se", "8h", 0.1367, 0.6367, 0]], "relaxed_in": "r²SCAN+rVV10", "starting_structure": "a calculated one from the Alexandria database"}, "values": {"band_gap_in_PBEsol-1/2_in_eV": 0, "excess_of_the_least_direct_gap_over_the_band_gap_in_PBEsol-1/2_in_eV": null}, "notes_on_the_results": {"notes": ["Band gap in PBEsol-1/2, by VASP, on the structure and in the magnetic order that r²SCAN+rVV10 gave: none, or under 0.05 eV, as the valence and conduction bands touch or nearly do.", "In plain PBEsol, the valence top's projection on the atoms' orbitals is 70% Eu f and 28% Se p. Half an electron was taken from Eu 4f. A quarter of an electron was taken from Se 4p, since its atoms are bonded to corrected atoms and share the hole with them.", "The radii were scanned on a coarser k-mesh, where plain PBEsol gives no gap, and its bands overlap by at least 0.45 eV. Each shell was scanned with the other kept shells corrected. With Eu 4f's potential cut off at any of 7 radii from 0.49 to 2.33 Å, there is no gap. With Se 4p's potential cut off at any of 9 radii from 0.47 to 3.09 Å, there is no gap.", "With the correction, the projection is 50% Eu f and 48% Se p at the valence top, and 59% Se p, 15% Se s and 13% Eu d at the conduction bottom.", "Band gap in r²SCAN+rVV10 itself, by our DFT code in the ground state: none, as the valence and conduction bands overlap, by at least 0.27 eV.", "Moments within atomic spheres in PBEsol-1/2: Eu 6.91 μB (r²SCAN+rVV10 has 6.79)."]}, "run_times": {"this_calculation": ["VASP, PBEsol-1/2 ground state and band-edge search, with the coarser runs that choose the correction (6 atoms, 144 k-points, spin-polarised): 22 min on 16 vCPUs (Intel Xeon)."]}}